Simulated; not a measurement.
{"formula": "Cs4Mg3H10", "space_group": "Cmce", "property": "point defect", "of": {"defect": "Zn on Mg's site", "site": ["Mg", "4a", 0, 0, 0]}, "method": {"name": "r²SCAN supercell at one k-point, searched from several starting structures in PBEsol, corrected for its size, and set against HSE06's band edges", "program": "VASP 6.6.1, with our DFT code for the band edges and the permittivity, and pydefect 0.10.1 for the correction"}, "notes": ["The remaining notes are on the crystal's structure and ground state.", "The measured crystal that matches it was made under high pressure, and may be only metastable at normal pressure.", "The gap in r²SCAN is typically 20 to 30% too narrow, by our tests."], "caution": "Some of these results are doubtful; see the notes after them.", "structure": {"cell": {"a": 6.236, "b": 14.729, "c": 13.708}, "sites": [["Cs", "8f", 0, 0.0464, 0.3609], ["Cs", "8f", 0, 0.2459, 0.1056], ["Mg", "4a", 0, 0, 0], ["Mg", "8f", 0, 0.1168, 0.8441], ["H", "8e", 0.25, 0.3918, 0.25], ["H", "8f", 0, 0.0235, 0.1416], ["H", "8f", 0, 0.2553, 0.3535], ["H", "16g", 0.2056, 0.0945, 0.9603]], "relaxed_in": "r²SCAN", "starting_structure": "a measured one, of the deuterated compound, from the Crystallography Open Database"}, "values": {"host_band_gap_eV": 4.27, "stable_charges": [2, 0], "transition_levels": [{"charges": "+2/0", "above_valence_band_eV": 1.81, "below_conduction_band_eV": 2.46}], "formation_energy_with_fermi_level_at_valence_band_top_eV": {"+2": -2.31, "0": 1.3, "-1": 5.81, "-2": 10.65}, "formation_energy_with_fermi_level_in_mid_gap_eV": 1.3, "growth_for_these_energies": {"chemical_potentials_from_elements_at_0_K_eV": {"Zn": -0.25, "Mg": 0.0}, "in_equilibrium_with": ["elemental Cs", "elemental Mg", "solid MgZn₂ from the Materials Project"]}}, "ground_state": {"method": "r²SCAN", "program": "our DFT code", "energy_above_hull_meV_per_atom": 0, "magnetic_order": "none"}, "notes_on_the_results": {"notes": ["Charges from +2 to −2 were calculated, in a supercell of 102 atoms whose images lie 11.9 Å apart. There, at one mean-value k-point, away from Γ, VASP relaxed 20 defect structures with PBEsol, and then, with r²SCAN, the best at each charge that the defect held. A relaxation stops, often at its first step in the second functional, once it is predicted to gain under 4 meV more in the first or 8 meV in the second, and that gain is counted. One that runs out of steps may have up to 50 meV left. The size correction (after Kumagai and Oba) uses a static permittivity of 7.1 to 9.8 by axis. Of two sites it is on the one that is lowest at a charge of 0, by 0.17 eV in PBEsol. Its other charges were started only there, and on another site its levels may differ.", "Aligned by the mean electrostatic potential, HSE06's valence-band top lies 0.42 eV below r²SCAN's, and its conduction-band bottom 0.11 eV above r²SCAN's, whose gap is 3.75 eV with the supercell's settings. Unless it is said below, a deep level stays put while those edges move, so its depth changes by that edge's shift.", "The level (+2/0) takes more than one electron at once (negative U), and there the charge +1 lies 0.59 eV higher with its hole self-trapped (and its self-interaction taken out). No negative state was found to be stable in the gap (though the crossing (0/−1) lies only 0.23 eV inside the conduction band).", "At a charge of 0, it has 6 H at 1.84 to 1.89 Å, where Mg had 6 H at 1.97 Å. At a charge of +2, it has 4 H at 1.61 to 1.66 Å, where Mg had 6 H at 1.97 Å (of which 2 H are now 2.82 to 3.39 Å away), and lies 0.4 Å off the site, and one H atom has moved 3.3 Å off its site, and two H have formed a bond of 0.74 Å.", "By these energies the crystal can't form from H₂ at 1000 K and 1 bar (−0.71 eV for H), so the growth that needs the least of that gas is taken, whether or not it is the best.", "These further numbers aren't settled. The distortion that traps the hole costs 0.86 eV, so that its light would peak at 2.19 eV.", "With the Fermi level at the valence-band top, the formation energy is 0.09 eV at a charge of +1. By these runs that charge is never stable.", "With the Fermi level less than 1.15 eV above the valence-band top its energy is below zero, so it would form until it had pushed the Fermi level back.", "At a charge of −1 and −2, where it isn't stable, the last carriers may be the band's own, which only so small a cell holds near the defect. An electron that might trap itself beside it wasn't sought. This Zn has no valence electron left to give once the defect's charge is 0, so at +2 the further holes are on the host's atoms. Only the nearest neighbours are listed, so longer bonds may be left out. HSE06 often makes so wide a gap too narrow, by a few tenths of an eV or, in the widest, by over 2 eV, so levels may lie further from one edge or both than is given, and one just inside the true gap may be missed. The edges' error also passes into the formation energies of charged states, and of those with a shallow or localised carrier."], "on_the_method": {"known_error": "This sort of defect wasn't checked systematically, but donors' levels deeper than 0.1 eV were 0.4 eV from measured ones on average, and anion vacancies' 0.6 eV; formation energies were 0.5 eV off for Schottky and Frenkel pairs, nearly all in halides, and a like calculation of neutral oxygen vacancies was 0.8 eV off."}}, "run_times": {"this_property": ["Our DFT code, r²SCAN single point (34 atoms, 16 k-points): 19 s on 4 vCPUs (Intel Xeon).", "Our DFT code, HSE06 single point with band energies (34 atoms, 12 k-points, bands at 2 k-points): 2.5 min on 16 vCPUs (AMD EPYC).", "Our DFT code, r²SCAN single point with band energies (34 atoms, 40 k-points, bands at 4 k-points): 7 s on 16 vCPUs (AMD EPYC).", "Our DFT code, r²SCAN DFPT Γ-point phonons, permittivity and Born charges with their ground state (34 atoms, 16 k-points, further k-points of its own for the field's response): 74 s on 16 vCPUs (AMD EPYC).", "pydefect, finite-size charge corrections, 32 runs: 2 to 4 s each on 4 vCPUs, summing to 94 s.", "Its runs, timed or not, include those on the perfect crystal, and any on an element, but not those behind its hull of competing phases."]}}